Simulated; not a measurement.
{"series": "Scattering at one chosen face of each conductor, with a sheet of hexagonal BN", "what_changes": "the conductor, and with it the face", "about": "These values are gathered from the members' own records, and the series may have further members that aren't given here. A pair of members is compared in the methods that have both. The methods disagree on it if two put it in opposite orders, each by more than any stated margin, and it's otherwise too close to tell if one is within that margin. Signs are counted likewise. A percentage is null where the mean size is within the margin. Agreement between methods doesn't show that they're right.", "quantities": [{"quantity": "drift_lost", "methods_and_checks": ["Plane-wave PAW DFT in the DFT code gave the probabilities with which the face reflects each Bloch state at the Fermi level of a half-infinite crystal into each other one. Boltzmann's equation then gave what that costs a current along the face, with the crystal's own band velocities and one mean free path for all states. Nothing is fitted. Structures were relaxed in r²SCAN (with rVV10 under a sheet), in cells about 1 nm wide, but for steps and ordered layers. A learned potential first relaxed any defects and roughness, and annealed or melted any cover that was laid at random, which may have ordered. All methods share those structures. Faces and their endings were chosen by their geometry, and not by their energies. drift_lost is 0 for a face that keeps every electron's velocity along it, and 1 for a diffuse one, and it passes 1 where electrons are turned back. One minus it is the specularity that gives a thick film the same resistivity under Fuchs' boundary condition on this crystal's own Fermi surface. That isn't the one that the free-electron formula would fit, nor the share that keeps its wavevector. The added resistivity times the thickness is for one such face on a film that is much thicker than the mean free path, and doesn't depend on that path. Both are means over the current's directions in the face, unless one is named. A point defect's cross-section is the rise in drift_lost over the flat bare face's, times the area for each defect. The atoms are frozen. Left out are roughness on scales beyond the cell, any conduction by surface states or by a covering layer itself, collisions while an electron lingers at the face, and a thin film's own quantised bands. This method missed its lab check. The main method differed from 14 measured rises in resistivity of thin single-crystal films, of 6 elemental metals, by a factor of 1.8 on average (all too low), with a guessed roughness or cover and the other face diffuse. In the one magnet it was over fourfold too low. It differed from 12 measured effects of covering or roughening a face by a factor of 2.0 on average, and on differences between one metal's covers did hardly better than predicting none. Nearly all of those measurements are from one laboratory. No compound has a firm check. Earlier calculations of scattering at faces missed too. For adsorbates in eight small cells, a cutoff of 570 eV, a thicker slab and a denser self-consistent mesh each moved drift_lost by at most 1.5%, four times the summed k-points by at most 3% (but one bare face's by 7%), and a deeper and finer relaxation by at most 6%. Cells 1.5 times as wide moved it by at most 3% for four rough faces and by +13% for an oxidised one, and raised four lone adsorbates' cross-sections by 0 to 23%. A smearing of 0.2 eV can itself change a face's reflections. Quantum wave packets, in tight-binding models fitted to DFT, were run on wide unrelaxed films 4 to 10 nm thick, with a lifetime of 15 fs. Their rise over the bulk's resistivity was the following multiple of this model's for the same finite film: 1.07 to 1.4 for rough Cu(111) and Cu(100), 1.4 to 1.6 for rough Rh(111), 1.6 to 2.4 for rough Mo(100), 0.8 to 0.9 for flat Cu(111), 1.2 to 1.3 for flat Rh(111), and 1.6 to 1.9 for flat Mo(100). On flat Cu(100) they gave a rise of 2 to 4%, where this model gives under 0.5%."], "members": [{"member": "Cu(111)", "note": "To fit this cell, the sheet's lattice was aligned with the face's shortest vector, and strained by +1.0%. A real sheet may have another angle and a longer moiré, and scatter otherwise. The layer was given the face's own period, so it can change no wavevector along it, as one with a moiré or with disorder could. On Cu(111) at most one state arrives with each such wavevector, so every such layer has the bare face's value by construction.", "r²SCAN": 0.199, "PBEsol": 0.201, "LAK": 0.203}, {"member": "Al(111)", "note": "To fit this cell, the sheet's lattice was turned by 10.9° from the face's shortest vector, and strained by -1.5%. A real sheet may have another angle and a longer moiré, and scatter otherwise.", "r²SCAN": 0.477, "PBEsol": 0.489, "LAK": 0.478}, {"member": "Co(0001)"}, {"member": "CoSi2(111), ending in Si that lies 0.77 Å above the next layer, of Co", "note": "To fit this cell, the sheet's lattice was aligned with the face's shortest vector, and strained by +0.1%. A real sheet may have another angle and a longer moiré, and scatter otherwise.", "r²SCAN": 0.314, "PBEsol": 0.334, "LAK": 0.298}, {"member": "Ir(111)", "note": "To fit this cell, the sheet's lattice was turned by 23.4° from the face's shortest vector, and strained by -0.4%. A real sheet may have another angle and a longer moiré, and scatter otherwise.", "r²SCAN": 0.511, "PBEsol": 0.541, "LAK": 0.49, "PBEsol+SOC": 0.5}, {"member": "NiSi(010)", "note": "To fit this cell, the sheet's lattice was turned by 20.7° from the face's shortest vector, and strained by +2.9% and -2.9%. A real sheet may have another angle and a longer moiré, and scatter otherwise.", "r²SCAN": 0.392, "PBEsol": 0.388, "LAK": 0.399}, {"member": "NiSi2(111), ending in Si that lies 0.78 Å above the next layer, of Ni", "note": "To fit this cell, the sheet's lattice was turned by 10.9° from the face's shortest vector, and strained by -0.4%. A real sheet may have another angle and a longer moiré, and scatter otherwise.", "r²SCAN": 0.495, "PBEsol": 0.498, "LAK": 0.51}, {"member": "Rh(111)", "note": "To fit this cell, the sheet's lattice was turned by 23.4° from the face's shortest vector, and strained by -1.5%. A real sheet may have another angle and a longer moiré, and scatter otherwise.", "r²SCAN": 0.645, "PBEsol": 0.632, "LAK": 0.67}, {"member": "Ru(0001)", "note": "To fit this cell, the sheet's lattice was turned by 23.4° from the face's shortest vector, and strained by -0.9%. A real sheet may have another angle and a longer moiré, and scatter otherwise.", "r²SCAN": 0.038, "PBEsol": 0.037, "LAK": 0.039}, {"member": "W(110)", "note": "To fit this cell, the sheet's lattice was turned by 23.5° from the face's shortest vector, and strained by +2.3% and -2.6%. A real sheet may have another angle and a longer moiré, and scatter otherwise.", "r²SCAN": 0.042, "PBEsol": 0.063, "LAK": 0.029, "PBEsol+SOC": 0.068}]}, {"quantity": "one face's added resistivity times the film's thickness, in µΩ cm nm", "methods_and_checks": ["Plane-wave PAW DFT in the DFT code gave the probabilities with which the face reflects each Bloch state at the Fermi level of a half-infinite crystal into each other one. Boltzmann's equation then gave what that costs a current along the face, with the crystal's own band velocities and one mean free path for all states. Nothing is fitted. Structures were relaxed in r²SCAN (with rVV10 under a sheet), in cells about 1 nm wide, but for steps and ordered layers. A learned potential first relaxed any defects and roughness, and annealed or melted any cover that was laid at random, which may have ordered. All methods share those structures. Faces and their endings were chosen by their geometry, and not by their energies. drift_lost is 0 for a face that keeps every electron's velocity along it, and 1 for a diffuse one, and it passes 1 where electrons are turned back. One minus it is the specularity that gives a thick film the same resistivity under Fuchs' boundary condition on this crystal's own Fermi surface. That isn't the one that the free-electron formula would fit, nor the share that keeps its wavevector. The added resistivity times the thickness is for one such face on a film that is much thicker than the mean free path, and doesn't depend on that path. Both are means over the current's directions in the face, unless one is named. A point defect's cross-section is the rise in drift_lost over the flat bare face's, times the area for each defect. The atoms are frozen. Left out are roughness on scales beyond the cell, any conduction by surface states or by a covering layer itself, collisions while an electron lingers at the face, and a thin film's own quantised bands. This method missed its lab check. The main method differed from 14 measured rises in resistivity of thin single-crystal films, of 6 elemental metals, by a factor of 1.8 on average (all too low), with a guessed roughness or cover and the other face diffuse. In the one magnet it was over fourfold too low. It differed from 12 measured effects of covering or roughening a face by a factor of 2.0 on average, and on differences between one metal's covers did hardly better than predicting none. Nearly all of those measurements are from one laboratory. No compound has a firm check. Earlier calculations of scattering at faces missed too. For adsorbates in eight small cells, a cutoff of 570 eV, a thicker slab and a denser self-consistent mesh each moved drift_lost by at most 1.5%, four times the summed k-points by at most 3% (but one bare face's by 7%), and a deeper and finer relaxation by at most 6%. Cells 1.5 times as wide moved it by at most 3% for four rough faces and by +13% for an oxidised one, and raised four lone adsorbates' cross-sections by 0 to 23%. A smearing of 0.2 eV can itself change a face's reflections. Quantum wave packets, in tight-binding models fitted to DFT, were run on wide unrelaxed films 4 to 10 nm thick, with a lifetime of 15 fs. Their rise over the bulk's resistivity was the following multiple of this model's for the same finite film: 1.07 to 1.4 for rough Cu(111) and Cu(100), 1.4 to 1.6 for rough Rh(111), 1.6 to 2.4 for rough Mo(100), 0.8 to 0.9 for flat Cu(111), 1.2 to 1.3 for flat Rh(111), and 1.6 to 1.9 for flat Mo(100). On flat Cu(100) they gave a rise of 2 to 4%, where this model gives under 0.5%."], "members": [{"member": "Cu(111)", "note": "To fit this cell, the sheet's lattice was aligned with the face's shortest vector, and strained by +1.0%. A real sheet may have another angle and a longer moiré, and scatter otherwise. The layer was given the face's own period, so it can change no wavevector along it, as one with a moiré or with disorder could. On Cu(111) at most one state arrives with each such wavevector, so every such layer has the bare face's value by construction.", "r²SCAN": 2.32, "PBEsol": 2.32, "LAK": 2.38}, {"member": "Al(111)", "note": "To fit this cell, the sheet's lattice was turned by 10.9° from the face's shortest vector, and strained by -1.5%. A real sheet may have another angle and a longer moiré, and scatter otherwise.", "r²SCAN": 4.52, "PBEsol": 4.37, "LAK": 4.62}, {"member": "Co(0001)"}, {"member": "CoSi2(111), ending in Si that lies 0.77 Å above the next layer, of Co", "note": "To fit this cell, the sheet's lattice was aligned with the face's shortest vector, and strained by +0.1%. A real sheet may have another angle and a longer moiré, and scatter otherwise.", "r²SCAN": 5.92, "PBEsol": 6.21, "LAK": 5.68}, {"member": "Ir(111)", "note": "To fit this cell, the sheet's lattice was turned by 23.4° from the face's shortest vector, and strained by -0.4%. A real sheet may have another angle and a longer moiré, and scatter otherwise.", "r²SCAN": 3.0, "PBEsol": 3.18, "LAK": 2.9, "PBEsol+SOC": 3.12}, {"member": "NiSi(010)", "note": "To fit this cell, the sheet's lattice was turned by 20.7° from the face's shortest vector, and strained by +2.9% and -2.9%. A real sheet may have another angle and a longer moiré, and scatter otherwise.", "r²SCAN": 8.51, "PBEsol": 8.45, "LAK": 8.68}, {"member": "NiSi2(111), ending in Si that lies 0.78 Å above the next layer, of Ni", "note": "To fit this cell, the sheet's lattice was turned by 10.9° from the face's shortest vector, and strained by -0.4%. A real sheet may have another angle and a longer moiré, and scatter otherwise.", "r²SCAN": 15.02, "PBEsol": 14.1, "LAK": 15.99}, {"member": "Rh(111)", "note": "To fit this cell, the sheet's lattice was turned by 23.4° from the face's shortest vector, and strained by -1.5%. A real sheet may have another angle and a longer moiré, and scatter otherwise.", "r²SCAN": 3.35, "PBEsol": 3.3, "LAK": 3.47}, {"member": "Ru(0001)", "note": "To fit this cell, the sheet's lattice was turned by 23.4° from the face's shortest vector, and strained by -0.9%. A real sheet may have another angle and a longer moiré, and scatter otherwise.", "r²SCAN": 0.27, "PBEsol": 0.27, "LAK": 0.28}, {"member": "W(110)", "note": "To fit this cell, the sheet's lattice was turned by 23.5° from the face's shortest vector, and strained by +2.3% and -2.6%. A real sheet may have another angle and a longer moiré, and scatter otherwise.", "r²SCAN": 0.61, "PBEsol": 0.85, "LAK": 0.48, "PBEsol+SOC": 1.06}]}]}